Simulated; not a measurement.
{"formula": "Hf0.875Ti0.125O2", "space_group": "P2_1/c", "property": "random alloy", "of": {"alloy": "Hf1-xTixO2", "x": 0.125}, "method": {"name": "r²SCAN on a special quasirandom cell of 120 atoms, at 0 K and without the entropy of mixing; the gap is HSE06's without spin–orbit coupling, self-consistent on one k-point, plus what a dense mesh adds in the end members, and with degenerate band edges averaged", "program": "The DFT code, and icet 4.0 for the arrangement"}, "notes": ["In our tests two codes' mixing energies differed by up to 1.3 meV per atom, which here would be 0.04 eV in the interaction parameter.", "The distances are means over each shared site's 7 nearest atoms.", "The formation energy is relative to hcp Hf, ω-Ti (lower in r²SCAN than its usual form) and O₂ molecules.", "The TiO₂ on the hull lies 14 meV per atom below its usual form, which is in space group P4_2/mnm (COD 9001681).", "Coordinates of k are in the reciprocal axes of the conventional cell."], "structure": {"cell": {"a": 5.079, "b": 5.146, "c": 5.276, "beta": 99.49}, "sites": [[{"Hf": 0.875, "Ti": 0.125}, "4e", 0.2241, 0.0433, 0.2907], ["O", "4e", 0.0519, 0.7424, 0.5251], ["O", "4e", 0.4318, 0.1698, 0.6531]], "relaxed_in": "r²SCAN", "starting_structure": "one between the relaxed HfO2 and TiO2, both begun in the structure of HfO2, which is a measured one from the Crystallography Open Database"}, "values": {"band_gap_eV": 4.4, "band_gap_with_spin_orbit_eV": 4.4, "gap_type": null, "bowing_at_this_x_eV": null, "end_members_gaps_in_this_structure_eV": {"HfO2": 5.69, "TiO2": 3.84}, "mixing_energy_meV_per_atom": 10.9, "interaction_parameter_eV_per_shared_site": 0.299, "formation_energy_eV_per_atom": -3.726, "density_g_per_cm3": 9.48, "volume_Å3_per_atom": 11.33, "volume_above_vegards_law_percent": 0.4, "mean_nearest_neighbour_distances_Å": {"Hf–O": 2.14, "Ti–O": 2.08}}, "ground_state": {"method": "r²SCAN", "program": "dft", "energy_above_hull_meV_per_atom": 16}, "notes_on_the_results": {"notes": ["The conduction bottom has only 15% of its weight at zone-boundary point k = (0.5, 0, 0). So the gap is neither direct nor indirect, and may be that of an impurity level within HfO2's gap.", "The bowing has no value, since a band edge is unlike the end members'. Taken as they stand, the gaps would give 9.66 eV.", "Among measured and predicted phases the hull is of HfO2 (P2_1/c) and TiO2 (I4_1/amd), and lies 5 meV per atom below the end members in this structure, from which the mixing energy is taken.", "The structure is the supercell's average, in HfO2's symmetry, and the atoms lie up to 0.15 Å from its sites. A learned potential took the relaxation's first steps, and DFT finished it."], "on_the_method": {"known_error": "In our tests on 35 oxides of early transition metals to which it gave over 4 eV, HSE06's gap was always wider than the measured one, mostly an edge of absorption, by 1.0 eV on average."}}, "run_times": {"this_property": ["r²SCAN single point, 4 runs (12 atoms): from 9 s (48 k-points) to 20 s (280 k-points) on 4 vCPUs, summing to 54 s.", "r²SCAN relaxation (12 atoms, 72 k-points, 6 steps): 15 s on 4 vCPUs (Intel Xeon).", "r²SCAN single point with band energies (12 atoms, 72 k-points, bands at 147 k-points): 8 s on 16 vCPUs (Intel Xeon).", "r²SCAN single point with band energies, 3 runs (12 atoms, 72 k-points): from 9 s (bands at 10 k-points) to 12 s (bands at 11 k-points) on 4 vCPUs (Intel Xeon), summing to 32 s.", "r²SCAN+SOC single point with band energies (12 atoms, 48 k-points, bands at 15 k-points): 9 s on 16 vCPUs (Intel Xeon).", "The learned potential PET-MAD, first guess at the structure, which DFT may not use (12 atoms): 11 s on 4 vCPUs (AMD EPYC).", "r²SCAN single point, 4 runs (12 atoms): from 8 s (80 k-points) to 15 s (320 k-points) on 4 vCPUs (AMD EPYC), summing to 48 s.", "r²SCAN relaxation, 2 runs (12 atoms): 11 s (48 k-points, 5 steps) and 16 s (90 k-points, 7 steps) on 4 vCPUs (AMD EPYC).", "r²SCAN relaxation (120 atoms, 2×2×2 k-mesh, 6 steps): 95 s on 16 vCPUs (AMD EPYC).", "r²SCAN single point with band energies, 2 runs: 8 s (12 atoms, 90 k-points, bands at 181 k-points) and 40 s (120 atoms, 1 k-point, bands at 5 k-points) on 16 vCPUs (AMD EPYC).", "r²SCAN single point with band energies, 3 runs (12 atoms): from 5 s (10 k-points, bands at 5 k-points) to 10 s (90 k-points, bands at 48 k-points) on 4 vCPUs (AMD EPYC), summing to 21 s.", "The learned potential PET-MAD, relaxations of the shaken end members, with the choice of their supercell (120 atoms): 66 s on 4 vCPUs (AMD EPYC).", "HSE06 single point with band energies, 4 runs (12 atoms, bands at 5 k-points): from 11 s (40 k-points) to 16 s (10 k-points) on 16 vCPUs (AMD EPYC), summing to 54 s.", "icet and the learned potential PET-MAD, search for a special quasirandom structure, and its relaxation to start DFT from (120 atoms): 81 s on 4 vCPUs (AMD EPYC).", "r²SCAN+SOC single point with band energies, 2 runs (12 atoms, 10 k-points, bands at 5 k-points): 10 to 15 s each on 4 vCPUs (AMD EPYC).", "HSE06 single point with unfolded bands (120 atoms, 1 k-point, bands at 5 k-points): 66 min on 16 vCPUs (AMD EPYC).", "Together these used 19 vCPU-hours.", "Of these, the runs added for a random alloy's supercell (methods run: r²SCAN, a learned potential, HSE06, r²SCAN+SOC) used 19 vCPU-hours.", "A calculation may also rest on runs that weren't added for it.", "Its runs, timed or not, include those on its pure end members."]}}